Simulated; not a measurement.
{"formula": "Y5Bi3", "space_group": "Pnma", "property": "electric field gradients and quadrupole couplings", "method": {"name": "r²SCAN+rVV10", "program": "dft", "known_error": "In our tests on 74 crystals, none a known magnet or with a U, 83 quadrupole couplings lay typically 10% from the measured ones, but small ones can be far off, and in four salts with nearly degenerate d orbitals Fe's Mössbauer splittings were mostly 1.6 to 3 times too large."}, "notes": ["The gradients are for atoms at rest. Vzz is the tensor's principal value of largest size. A coupling is the size of eQVzz/h, for the isotope's tabulated quadrupole moment Q (Stone, IAEA, INDC(NDS)-0833, 2021, and for Bi arXiv:2503.19488). A site's number counts its element's sites in the structure's order. The gradients are calculated with harder PAW data than usual, which can change the gradients at elements other than Bi by about a tenth.", "Spin–orbit coupling is left out, which can move the gradients at and beside Bi. In our tests it moved some heavy elements' by next to nothing, and Bi's in Bi₂Se₃ by over half.", "The gradients are those of the magnetic state, whose order, uneven filling of the orbitals or slight distortion can give a site a gradient or an asymmetry that the structure's symmetry forbids. Where it makes a site's atoms differ, the largest is given. An NQR line leaves out the hyperfine field of that order, which would split it."], "caution": "Some of these results are doubtful; see the notes after them.", "values": {"sites": {"Y1": {"Vzz_1e21_V_per_m2": -4.46, "asymmetry": 0.62}, "Y2": {"Vzz_1e21_V_per_m2": -3.14, "asymmetry": 0.98}, "Y3": {"Vzz_1e21_V_per_m2": -6.83, "asymmetry": 0.6}, "Y4": {"Vzz_1e21_V_per_m2": -7.12, "asymmetry": 0.46}, "Bi1": {"Vzz_1e21_V_per_m2": 13.7, "asymmetry": 0.2, "Vzz_axis": "towards a neighbouring Y", "isotope": "209Bi", "quadrupole_coupling_size_MHz": 140, "highest_NQR_line_MHz": 23.2}, "Bi2": {"Vzz_1e21_V_per_m2": -11.9, "asymmetry": 0.68, "Vzz_axis": "at 17° to its shortest bond (to Y)", "isotope": "209Bi", "quadrupole_coupling_size_MHz": 121, "highest_NQR_line_MHz": 19.4}}}, "structure": {"cell": {"a": 8.217, "b": 9.468, "c": 12.032}, "sites": [["Y", "4c", 0.026, 0.25, 0.0101], ["Y", "4c", 0.1859, 0.25, 0.2813], ["Y", "4c", 0.3536, 0.25, 0.7881], ["Y", "8d", 0.1928, 0.0615, 0.559], ["Bi", "4c", 0.4089, 0.25, 0.0435], ["Bi", "8d", 0.0654, 0.004, 0.8259]], "relaxed_in": "r²SCAN+rVV10", "starting_structure": "a measured one from the Crystallography Open Database"}, "ground_state": {"method": "r²SCAN+rVV10", "program": "dft", "energy_above_hull_meV_per_atom": 0, "magnetic_order": "antiferromagnetic"}, "notes_on_the_results": {"notes": ["By Löwdin's projections, Bi1's p orbital along the axis of Vzz holds 1.27 electrons, and the two across it 1.30 each on average; Bi2's p orbital along the axis of Vzz holds 1.29 electrons, and the two across it 1.28 each on average. These counts move charge from anions to cations, so they compare only between sites with like neighbours, and to about 0.03 electron. In our tests an imbalance of under 0.2 electron followed the gradient poorly.", "At Y1, Y2, Y3 and Y4, a coarser mesh of k-points may change the gradient by up to a quarter, or by 0.04 × 10²¹ V/m² where it is small.", "Where the asymmetry is near 1, Vzz's sign and axis say little.", "The remaining notes are on the crystal's structure and ground state.", "Only some starts reach its moments, and DFT often gives such a metal moments that the real one lacks, so this one's may not be real."]}, "run_times": {"this_property": ["r²SCAN+rVV10 single point with electric field gradients (32 atoms, 120 k-points, spin-polarised, 800 eV cutoff): 14 min on 32 vCPUs (AMD EPYC).", "r²SCAN+rVV10 single point with electric field gradients (32 atoms, 72 k-points, spin-polarised, 800 eV cutoff): 20 min on 16 vCPUs (AMD EPYC).", "r²SCAN+rVV10 single point (32 atoms, 96 k-points, spin-polarised): 9.7 min on 16 vCPUs (AMD EPYC).", "Together these used 15 vCPU-hours."]}}